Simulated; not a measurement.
{"formula": "HfCuAl", "space_group": "Amm2", "property": "Bader charges", "method": {"name": "r²SCAN, with Bader's analysis of the density", "program": "our DFT code", "known_error": "In our tests on over 100 crystals, our DFT code's and VASP's mean charges of an element differed by 0.01 e in the median, and by about 0.3 e at most, in perchlorates, where our DFT code's match a calculation with all the electrons."}, "notes": ["Sites are numbered by element in the order of the structure's list, and are given only where an element's atoms differ by 0.05 e or more.", "A Bader charge is not an oxidation state: in a salt it's usually smaller, and in an alloy it also counts how the atoms share the space.", "Our own script averages the atoms' charges, and gives any maximum of the density on a bond between two like atoms of a non-metal or metalloid to those atoms.", "The values leave out spin–orbit coupling.", "The remaining notes are on the crystal's structure and ground state.", "r²SCAN can give a metal moments that are too large, or that the real one lacks, and can choose the wrong order."], "caution": "Some of these results are doubtful; see the notes after them.", "values": {"mean_charges_e": null}, "structure": {"cell": {"a": 8.264, "b": 5.201, "c": 8.841}, "sites": [["Hf", "4c", 0.1817, 0, 0], ["Hf", "4c", 0.3068, 0, 0.3308], ["Cu", "2a", 0, 0, 0.495], ["Cu", "2b", 0.5, 0, 0.8289], ["Cu", "4d", 0, 0.2406, 0.2529], ["Al", "4c", 0.2373, 0, 0.6695], ["Al", "4e", 0.5, 0.2426, 0.074]], "relaxed_in": "r²SCAN", "starting_structure": "a calculated one from the Materials Project"}, "ground_state": {"method": "r²SCAN", "program": "our DFT code", "energy_above_hull_meV_per_atom": 58, "magnetic_order": "ferromagnetic"}, "notes_on_the_results": {"notes": ["A run for this analysis departs from the ground state's: a moment differs by 0.88 μB. So one of the two isn't converged, or they are in different states. For that reason its figures, which follow, don't count as the crystal's values.", "Bader charges, in e, as each element's mean: Hf +1.15, Cu −1.28 and Al +0.14.", "Where an element's atoms differ, their charges by site are: Cu1 −1.04, Cu2 −1.79, Cu3 −1.15, Al1 +0.52 and Al2 −0.24.", "The atoms' regions have mean volumes, in Å³, of: Hf 16.1, Cu 17.4 and Al 14.0.", "The remaining notes are on the crystal's structure and ground state.", "The crystal lies 58 meV per atom above another structure of this formula, one from Alexandria in space group P-62m."]}, "run_times": {"this_property": ["Our DFT code, r²SCAN single point with Bader charges, 2 runs (12 atoms, 480 k-points, spin-polarised): 6.3 to 8.6 min each on 16 vCPUs (Intel Xeon)."]}}